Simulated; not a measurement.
{"formula": "V4Zn2CN", "space_group": "P-3m1", "property": "orbital make-up of the electronic states", "method": {"name": "r²SCAN, with Löwdin's projections of the states", "program": "our DFT code", "known_error": "In our tests on 61 crystals, our DFT code and VASP agreed within 0.05 eV on a centre and 1 point on a share nine times in ten, but another choice of orbitals often changes a share by 10 to 60% of itself, and typically moves a centre by 0.1 eV, or by 0.3 for an early metal's d and 0.7 for a metal's p."}, "notes": ["Our DFT code projects the states on free atoms' orbitals, made orthogonal by Löwdin's method, and our own script averages over energy, so counts and shares are approximate.", "A shell's centre is the mean energy of the middle 80% of its filled states, over all its element's atoms, and its marks are the means around their 10% and 90% points. Its count includes its share of the bonds, so a formally empty shell has one too.", "What a shell has below the lowest energy that is counted, as in the 2s bands of N, O and F, is left out, so its count can be short.", "In our tests against measurement (in arXiv:1505.05245 and arXiv:2007.11150), r²SCAN put the d states of Zn and Cd 1.6 to 3.2 eV too high.", "Energies are from the Fermi level, and states are counted down to −12 eV, or −17 for Zn 3d. A shell may have gaps between its marks, so its centre is a mean and needn't be a level. Weight in a distant band can pull a mark far out, and the centre too.", "Densities of states are of both spins, and are converged to about 5%, except beside narrow peaks and in dips. Those at the Fermi level are averaged over about 0.1 eV, so beside a steep edge they take in its tail.", "The rest of the states lies in shells that aren't named, such as most elements' outer s, or in no orbital, as between the atoms. Most metals' empty p shells aren't projected on, so their neighbours' counts and shares take in part of that weight."], "caution": "The crystal's structure or ground state is in some doubt; see the notes after the results.", "structure": {"cell": {"a": 2.887, "c": 12.966}, "sites": [["V", "2d", "1/3", "2/3", 0.0847], ["V", "2d", "1/3", "2/3", 0.4169], ["Zn", "2d", "1/3", "2/3", 0.7487], ["C", "1a", 0, 0, 0], ["N", "1b", 0, 0, 0.5]], "relaxed_in": "r²SCAN", "starting_structure": "a calculated one from the Open Quantum Materials Database"}, "values": {"filled_shells": {"V 3d": {"electrons_per_atom": 3.9, "centre_eV": -2.46, "lower_mark_eV": -6.5, "upper_mark_eV": -0.5}, "Zn 3d": {"electrons_per_atom": 9.9, "centre_eV": -7.11, "lower_mark_eV": -7.5, "upper_mark_eV": -6.8}, "C 2p": {"electrons_per_atom": 3.3, "centre_eV": -4.64, "lower_mark_eV": -6.2, "upper_mark_eV": -3.2}, "N 2p": {"electrons_per_atom": 4.1, "centre_eV": -6.63, "lower_mark_eV": -7.9, "upper_mark_eV": -5.3}}, "states_at_the_fermi_level_per_eV_per_atom": 0.41, "mean_states_per_eV_per_atom_in_ranges_from_the_fermi_level": {"−1.5 to 0 eV": 0.62, "−0.3 to 0 eV": 0.34, "0 to 0.3 eV": 0.61, "0 to 1.5 eV": 0.88}, "shares_at_the_fermi_level_percent": {"V 3d": 91, "N 2p": 1, "Zn 3d": 1, "C 2p": 1, "the rest": 6}, "states_at_the_fermi_level_per_eV_per_atom_of_its_element": {"V 3d": 0.74, "Zn 3d": 0.014, "C 2p": 0.027, "N 2p": 0.034}}, "ground_state": {"method": "r²SCAN", "program": "our DFT code", "energy_above_hull_meV_per_atom": 55, "magnetic_order": "antiferromagnetic"}, "notes_on_the_results": {"notes": ["Within 1.5 eV of the Fermi level the density of states, per eV and atom and averaged over about 0.1 eV, is highest (1.23) at +1.20 eV. Within 1.5 eV of the Fermi level it is lowest (0.33) at −0.20 eV.", "The remaining notes are on the crystal's structure and ground state.", "DFT often gives a metal weak moments that the real one lacks, so this one's may not be real."]}, "run_times": {"this_property": ["Our DFT code, r²SCAN single point with density of states (16 atoms, 252 k-points, 1,495-point k-mesh for the density of states, spin-polarised): 71 s on 16 vCPUs (AMD EPYC)."]}}